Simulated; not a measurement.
{"material": "amorphous Zr₅₈Ta₃₀Nb₁₂ oxide", "nominal_atomic_percent": {"Nb": 3.74, "O": 68.85, "Ta": 9.35, "Zr": 18.07}, "how_its_cells_were_made": "The learned potential PET-MAD-S 1.6 cooled 6 melts of about 100 atoms (starting temperature 4000 to 4300 K) at 88 to 95 K/ps, with its pressure corrected to DFT's, to 45% of their starting temperature, and then to 300 K in a few ps. VASP, in r²SCAN+rVV10 without spin, then relaxed each glass's atoms and volume at 0 K. Springs kept the hot anions from pairing. So fast a quench leaves more disorder than a real glass has, and the composition may really crystallise or unmix.", "cell": "Number 2 of 6. One cell's values scatter about the glass's.", "atoms_in_the_cell": {"Nb": 3, "O": 66, "Ta": 9, "Zr": 18}, "structure": {"method": "A learned potential's quench, last relaxed in r²SCAN+rVV10 by our DFT code.", "cubic_cell_side_angstrom": 10.765, "positions_angstrom": {"Nb": [[4.22, 10.22, 7.92], [10.48, 1.05, 4.78], [5.15, 7.22, 2.13]], "O": [[6.03, 0.76, 0.75], [3.73, 0.54, 6.32], [5.43, 4.47, 6.83], [8.76, 3.14, 0.79], [7.07, 5.19, 9.19], [0.88, 6.94, 0.79], [4.25, 5.68, 1.42], [10.07, 6.99, 4.59], [3.82, 6.52, 6.03], [3.11, 9.65, 4.5], [6.03, 5.62, 3.25], [5.67, 1.65, 5.18], [6.58, 2.89, 2.77], [4.26, 10.0, 9.91], [0.78, 4.67, 3.29], [4.52, 3.26, 0.78], [6.96, 8.57, 8.77], [4.03, 8.3, 8.09], [3.67, 6.03, 9.42], [8.46, 10.14, 7.46], [3.02, 0.99, 0.44], [10.02, 1.01, 1.34], [5.57, 9.54, 6.4], [5.55, 7.38, 10.74], [1.3, 2.99, 8.87], [10.42, 0.88, 8.32], [1.91, 7.24, 3.44], [9.98, 10.44, 3.74], [0.94, 5.83, 8.17], [7.72, 0.71, 3.21], [8.27, 9.99, 1.04], [8.03, 8.87, 5.16], [1.34, 10.23, 1.88], [1.41, 2.75, 1.44], [10.13, 5.01, 9.77], [3.07, 2.99, 6.37], [2.13, 10.34, 8.14], [1.29, 1.94, 3.93], [0.49, 3.02, 6.38], [10.09, 7.89, 7.67], [6.89, 6.79, 6.52], [1.79, 7.97, 9.21], [3.52, 1.51, 8.52], [9.56, 5.29, 1.83], [10.5, 9.34, 10.14], [3.79, 8.39, 1.56], [7.12, 2.47, 7.13], [3.9, 4.12, 3.89], [1.6, 7.98, 6.34], [8.03, 1.12, 9.79], [1.44, 5.5, 5.78], [9.08, 3.21, 8.27], [6.91, 8.03, 2.05], [9.47, 2.63, 3.73], [6.55, 4.85, 0.94], [5.85, 9.88, 3.7], [5.27, 3.19, 9.13], [5.72, 0.62, 8.29], [8.93, 1.39, 5.85], [7.33, 4.35, 5.21], [9.79, 8.42, 2.27], [0.67, 0.15, 6.14], [8.76, 7.13, 10.56], [9.5, 5.29, 6.86], [4.68, 7.48, 4.03], [3.8, 1.19, 3.11]], "Ta": [[2.2, 1.16, 2.02], [2.9, 7.85, 4.79], [4.61, 0.17, 4.49], [5.16, 4.06, 2.41], [7.18, 8.71, 6.86], [10.71, 6.66, 6.24], [10.35, 9.92, 1.19], [8.48, 1.2, 8.05], [0.02, 4.03, 8.1]], "Zr": [[4.95, 2.42, 7.16], [0.03, 7.01, 9.82], [5.19, 4.91, 10.19], [1.99, 3.83, 4.78], [2.79, 6.67, 7.75], [7.56, 4.5, 7.32], [1.81, 1.6, 7.41], [7.32, 8.46, 10.69], [8.38, 5.01, 0.15], [7.54, 2.42, 4.63], [3.61, 8.17, 10.31], [7.93, 9.48, 3.31], [0.1, 6.61, 2.64], [5.63, 5.78, 5.26], [0.27, 9.73, 7.99], [7.83, 1.35, 1.23], [10.4, 3.35, 2.13], [4.73, 1.49, 10.27]]}}, "density": {"method": "The volume that VASP's r²SCAN+rVV10 gave after the learned potential's quench.", "known_error": "It was 4% from the measured density (root mean square) in 45 oxide glasses and dense films.", "g_per_cm3": 6.13}, "thermal_conductivity": {"method": "Calculated by the harmonic theory of Allen and Feldman, in r²SCAN+rVV10 without spin, by our plane-wave PAW DFT code. That relaxed the cell's atoms again at its volume, to 0.003 eV/Å, and found its force constants by perturbation theory, at 500 eV and Γ. They were interpolated to 4×4×4 wavevectors, with the long-ranged forces of the Born charges. A mode's diffusivity sums its couplings to the others by the heat flux, and we gave that sum's delta function a Gaussian's standard deviation of 1.2 meV, which is four spacings of the lower half of the modes. The modes have Bose–Einstein statistics, and the structure is frozen at every temperature. Anharmonicity, the long free paths of sound waves, any electrons' heat and a film's interfaces are left out.", "known_error": "It usually reads low, and it failed its check on films. For about 55 bulk oxide glasses at room temperature, it gave a median 0.8 of the measured value, and 0.65 to 1.1 for eight in ten. About a quarter of those were measured as diffusivities, which we multiplied by our own heat capacities. For 19 oxide and nitride films the median was 0.8 too, but that range was 0.5 to 1.6, and it predicted the changes between one laboratory's films no better than assuming none. In–Zn and In–Ga–Zn oxides read 0.45 to 0.75, and no oxide of Hf or Zr could be checked. Other temperatures are nearly unchecked, and the cold values can be much lower still, as Si₃N₄'s was at 100 K.", "cautions": ["Some of these results are doubtful; see the notes after them."], "at_300_k_w_per_m_k": 0.859, "along_x_y_and_z_at_300_k_w_per_m_k": [0.855, 0.855, 0.866], "by_temperature_w_per_m_k": {"100 K": 0.414, "150 K": 0.581, "200 K": 0.704, "250 K": 0.794, "300 K": 0.859, "400 K": 0.941, "500 K": 0.988, "600 K": 1.02}, "notes_on_the_results": {"cautions": ["In this cell, some interpolated modes away from Γ are imaginary, and are left out."]}}, "dielectric_response": {"method": "Perturbation theory in r²SCAN+rVV10 by our DFT code, on a shifted 2×2×2 mesh, with the ions' part from the harmonic modes at Γ. One soft mode can dominate that part in a cell.", "known_error": "These weren't themselves checked against measurements. In 356 oxide cells both constants were a median 2% above those of a method in VASP, whose static constant erred by about 25% against measured oxides. That one was 1.6 to 1.8 times too high for five of nine films with much La or Zr, and only 0.4 to 0.6 of the four highest measured constants, those of Nb₂O₅, SrTa₂O₆, LaLuO₃ and a bismuth borate.", "electronic_dielectric_constant": 4.54, "static_dielectric_constant": 20.5, "mean_born_charges_e": {"Nb": 5.64, "O": -2.51, "Ta": 5.84, "Zr": 5.36}}, "run_times": ["r²SCAN+rVV10 relaxation, perturbation theory with a field and Allen–Feldman sums in our DFT code (96 atoms): 509 s on 16 vCPUs (AMD EPYC)."]}